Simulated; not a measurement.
{"formula": "Sr2YAu4Ga3", "space_group": "P-4m2", "property": "orbital make-up of the electronic states", "method": {"name": "r²SCAN, with Löwdin's projections of the states", "program": "our DFT code", "known_error": "In our tests on 61 crystals, our DFT code and VASP agreed within 0.05 eV on a centre and 1 point on a share nine times in ten, but another choice of orbitals often changes a share by 10 to 60% of itself, and typically moves a centre by 0.1 eV, or by 0.3 for an early metal's d and 0.7 for a metal's p."}, "notes": ["Our DFT code projects the states on free atoms' orbitals, made orthogonal by Löwdin's method, and our own script averages over energy, so counts and shares are approximate.", "A shell's centre is the mean energy of the middle 80% of its filled states, over all its element's atoms, and its marks are the means around their 10% and 90% points. Its count includes its share of the bonds, so a formally empty shell has one too.", "Energies are from the Fermi level, and states are counted down to −12 eV, or −17 for Y 4d, Ga 4s and Ga 4p. A shell may have gaps between its marks, so its centre is a mean and needn't be a level. Weight in a distant band can pull a mark far out, and the centre too.", "Densities of states are of both spins, and are converged to about 5%, except beside narrow peaks and in dips. Those at the Fermi level are averaged over about 0.1 eV, so beside a steep edge they take in its tail.", "The rest of the states lies in shells that aren't named, such as most elements' outer s, or in no orbital, as between the atoms. Most metals' empty p shells aren't projected on, so their neighbours' counts and shares take in part of that weight.", "The empty d shell of Sr is projected on for the shares, and not for the counts.", "The d shells of Sr and Y are wide enough to take in part of the neighbours' states, so their weight in the filled states and at the Fermi level can be too high.", "These states are calculated without spin–orbit coupling, which would split Au 5d."], "structure": {"cell": {"a": 4.529, "c": 11.249}, "sites": [["Sr", "2g", 0, 0.5, 0.274], ["Y", "1a", 0, 0, 0], ["Au", "1c", 0.5, 0.5, 0.5], ["Au", "1d", 0, 0, 0.5], ["Au", "2g", 0, 0.5, 0.8426], ["Ga", "1b", 0.5, 0.5, 0], ["Ga", "2g", 0, 0.5, 0.6165]], "relaxed_in": "r²SCAN", "starting_structure": "a calculated one from the Alexandria database"}, "values": {"filled_shells": {"Y 4d": {"electrons_per_atom": 2.2, "centre_eV": -2.51, "lower_mark_eV": -6.0, "upper_mark_eV": -0.3}, "Au 5d": {"electrons_per_atom": 9.6, "centre_eV": -5.08, "lower_mark_eV": -6.0, "upper_mark_eV": -4.1}, "Ga 4s": {"electrons_per_atom": 1.5, "centre_eV": -6.42, "lower_mark_eV": -8.7, "upper_mark_eV": -1.8}, "Ga 4p": {"electrons_per_atom": 2.7, "centre_eV": -2.73, "lower_mark_eV": -6.0, "upper_mark_eV": -0.4}}, "states_at_the_fermi_level_per_eV_per_atom": 0.44, "mean_states_per_eV_per_atom_in_ranges_from_the_fermi_level": {"−1.5 to 0 eV": 0.45, "−0.3 to 0 eV": 0.44, "0 to 0.3 eV": 0.55, "0 to 1.5 eV": 0.49}, "shares_at_the_fermi_level_percent": {"Ga 4p": 38, "Sr 4d": 20, "Y 4d": 16, "Au 5d": 8, "Ga 4s": 4, "the rest": 14}, "states_at_the_fermi_level_per_eV_per_atom_of_its_element": {"Sr 4d": 0.44, "Y 4d": 0.71, "Au 5d": 0.09, "Ga 4s": 0.057, "Ga 4p": 0.55}}, "ground_state": {"method": "r²SCAN", "program": "our DFT code", "energy_above_hull_meV_per_atom": 92, "magnetic_order": "none"}, "notes_on_the_results": {"notes": ["Within 1.5 eV of the Fermi level the density of states, per eV and atom and averaged over about 0.1 eV, is highest (0.63) at +0.30 eV. Within 1.5 eV of the Fermi level it is lowest (0.32) at the upper end of that range."]}, "run_times": {"this_property": ["Our DFT code, r²SCAN single point with density of states, 2 runs (10 atoms, 256 k-points, 1,350-point k-mesh for the density of states): 29 to 73 s each on 16 vCPUs.", "Of these, the runs added for the analysis of the shells (methods run: r²SCAN) used 19 vCPU-minutes.", "Of these, the runs added for the analysis of the Fermi level (methods run: r²SCAN) used 7.7 vCPU-minutes.", "A calculation may also rest on runs that weren't added for it."]}}